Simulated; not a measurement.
{"formula": "CaPtIn", "space_group": "P-62m", "property": "Bader charges", "method": {"name": "r²SCAN, with Bader's analysis of the density", "program": "our DFT code", "known_error": "In our tests on over 100 crystals, our DFT code's and VASP's mean charges of an element differed by 0.01 e in the median, and by about 0.3 e at most, in perchlorates, where our DFT code's match a calculation with all the electrons."}, "notes": ["A Bader charge is not an oxidation state: in a salt it's usually smaller, and in an alloy it also counts how the atoms share the space.", "Our own script averages the atoms' charges, and gives any maximum of the density on a bond between two like atoms of a non-metal or metalloid to those atoms.", "Electrons between the atoms, as in an electride, count as an atom's unless the density has a maximum there.", "The values leave out spin–orbit coupling."], "structure": {"cell": {"a": 7.477, "c": 4.137}, "sites": [["Ca", "3f", 0.408, 0, 0], ["Pt", "1a", 0, 0, 0], ["Pt", "2d", "1/3", "2/3", 0.5], ["In", "3g", 0.7448, 0, 0.5]], "relaxed_in": "r²SCAN", "starting_structure": "a calculated one from the Alexandria database"}, "values": {"mean_charges_e": {"Ca": 1.4, "Pt": -1.62, "In": 0.22}, "mean_basin_volumes_Å3": {"Ca": 13.5, "Pt": 30.6, "In": 22.7}}, "ground_state": {"method": "r²SCAN", "program": "our DFT code", "energy_above_hull_meV_per_atom": 15, "magnetic_order": "none"}, "notes_on_the_results": {"notes": ["The remaining notes are on the crystal's structure and ground state.", "The crystal lies 15 meV per atom above another structure of this formula, a measured one (COD 1527282) in space group Pnma."]}, "run_times": {"this_property": ["Our DFT code, r²SCAN single point with Bader charges (9 atoms, 588 k-points): 28 s on 4 vCPUs (AMD EPYC)."]}}